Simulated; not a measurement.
{"formula": "Ba4AgAuO6", "space_group": "Cmcm", "property": "point defect", "of": {"defect": "Au on Ba's site", "site": ["Ba", "8g", 0.1457, 0.9338, 0.25]}, "method": {"name": "r²SCAN supercell at one k-point, searched from several starting structures in PBEsol, relaxed in VASP, given its energies by single points in our DFT code, corrected for its size, and set against HSE06's band edges", "program": "VASP 6.6.1 for the supercells' structures, with our DFT code for their energies, our DFT code for the band edges and the permittivity, our DFT code for the search for higher spins, and pydefect 0.10.1 for the correction", "known_error": "This sort of defect wasn't checked systematically, but donors' levels deeper than 0.1 eV were 0.4 eV from measured ones on average, and anion vacancies' 0.6 eV; formation energies were 0.5 eV off for Schottky and Frenkel pairs, nearly all in halides, and a like calculation of neutral oxygen vacancies was 0.8 eV off. All those tests but the oxygen vacancies' had VASP's energies for the supercells, and not our DFT code's. For those energies the cells weren't relaxed again in our DFT code, which would usually change the energies only slightly."}, "notes": ["Where Au has a partly filled d or f shell, its levels are less sure, since r²SCAN misplaces such a shell.", "The remaining notes are on the crystal's structure and ground state.", "r²SCAN puts Cu's and Ag's filled d levels too high, so such a compound's gap is typically 0.8 to 1.5 eV too narrow, and can close."], "values": {"host_band_gap_eV": 3.06, "stable_charges": null, "transition_levels": [{"charges": "+1/0", "above_valence_band_eV": null, "below_conduction_band_eV": null}, {"charges": "0/-1", "above_valence_band_eV": null, "below_conduction_band_eV": null}, {"charges": "-1/-3", "above_valence_band_eV": 2.42, "below_conduction_band_eV": 0.65}], "formation_energy_with_fermi_level_at_valence_band_top_eV": {"+1": null, "0": null, "-1": 3.54, "-2": 6.0, "-3": 8.38}, "formation_energy_with_fermi_level_in_mid_gap_eV": 2.01, "growth_for_these_energies": {"favours_the_defect": "most", "chemical_potentials_from_elements_at_0_K_eV": {"Au": -0.12, "Ba": -4.59}, "in_equilibrium_with": ["O₂ gas at 1000 K and 1 bar", "solid Ag₄Au₃ from Alexandria", "solid Ba₂AuO₃ (structure by analogy)"]}, "opposite_growth": {"chemical_potentials_from_elements_at_0_K_eV": {"Au": -0.57, "Ba": -4.29}, "in_equilibrium_with": ["solid Ba₂AgO₃ (structure by analogy)", "solid BaO from the Materials Project"], "adds_to_formation_energy_eV": 0.75}, "unpaired_electrons": {"+1": null, "0": 1, "-1": 0, "-3": 0}}, "structure": {"cell": {"a": 13.258, "b": 5.807, "c": 11.431}, "sites": [["Ag", "4c", 0, 0.4052, 0.25], ["Ba", "8e", 0.3536, 0, 0], ["Ba", "8g", 0.1457, 0.9338, 0.25], ["Au", "4a", 0, 0, 0], ["O", "8e", 0.1538, 0, 0], ["O", "8f", 0, 0.27, 0.6089], ["O", "8g", 0.1598, 0.4022, 0.25]], "relaxed_in": "r²SCAN", "starting_structure": "a measured one from the Crystallography Open Database"}, "ground_state": {"method": "r²SCAN", "program": "our DFT code", "energy_above_hull_meV_per_atom": 0, "magnetic_order": "none"}, "notes_on_the_results": {"notes": ["Charges from +3 to −3 were calculated, in a supercell of 72 atoms whose images lie 10.9 Å apart. There, at one mean-value k-point, away from Γ, VASP relaxed 28 defect structures with PBEsol, and then, with r²SCAN, the best at each charge that the defect held. A relaxation stops, often at its first step in the second functional, once it is predicted to gain under 4 meV more in the first or 8 meV in the second, and that gain is counted. One that runs out of steps may have up to 50 meV left. The size correction (after Kumagai and Oba) uses a static permittivity of 12 to 20 by axis. Of two sites it is on the one that is lowest at a charge of +1, by 0.39 eV in PBEsol. Its other charges were started only there, and on another site its levels may differ.", "Aligned by the mean electrostatic potential, HSE06's valence-band top lies 0.54 eV below r²SCAN's, and its conduction-band bottom 0.34 eV above r²SCAN's, whose gap is 2.18 eV with the supercell's settings. These values leave out spin–orbit coupling, which hardly changes the ground state's gap. Unless it is said below, a deep level stays put while those edges move, so its depth changes by that edge's shift.", "The formation energies and levels are from single points in our DFT code with r²SCAN, at the same k-point, on the structures that VASP relaxed: the perfect cell's and the defect's at charges of +3, +2, +1, 0, −1, −2 and −3, and also as the trapped hole distorts it. The elements' energies are our DFT code's too, as the chemical potentials are. The structures, the spins, the orbitals that decide which states count and the relaxation that follows a capture are VASP's. So are r²SCAN's own gap and band edges above, and the energy by which the perfect crystal traps a carrier, which therefore compares only roughly with the energies here.", "The level (−1/−3) takes more than one electron at once, but there the charge −2 lies 0.04 eV higher, so near that a negative U isn't shown.", "At a charge of +1, it has 3 O at 2.05 to 2.74 Å, where Ba had 7 O at 2.58 to 3.09 Å (of which 4 O are now 3.28 to 4.03 Å away), and lies 0.9 Å off the site. At a charge of 0, with one unpaired electron and 64% of the atoms' spin on one Ag, one Au and two O, it has 3 O at 2.06 to 2.79 Å, where Ba had 7 O at 2.58 to 3.09 Å (of which 4 O are now 3.30 to 4.04 Å away), and lies 0.9 Å off the site. At a charge of −1, it has 3 O at 2.07 to 2.85 Å, where Ba had 7 O at 2.58 to 3.09 Å (of which 4 O are now 3.34 to 4.01 Å away), and lies 0.9 Å off the site. At a charge of −3, it has 1 Ag at 2.77 Å, 6 O at 2.94 to 3.29 Å, 2 Au at 3.47 to 3.50 Å and 6 Ba at 3.54 to 3.85 Å, where Ba had 7 O at 2.58 to 3.09 Å, 2 Au at 3.47 Å and 3 Ba at 4.00 Å (of which 1 O is now 3.88 Å away), and lies 0.6 Å off the site, and one O atom has moved 0.8 Å away from the defect's site.", "Where a closed shell's last filled and first empty orbitals lay close in energy and were at least partly localised, our DFT code relaxed it in r²SCAN both without spin and as a triplet. For the charge of +1, where they lay 0.06 eV apart, the triplet puts a hole into the valence band, and so isn't counted as a state of the defect; its total energy is 0.04 eV lower than the closed shell's. With the true, wider gap the defect might hold such a triplet, so the spin at +1 is unsure in r²SCAN. No state with opposed spins and no net moment was sought.", "The following capture's numbers are only for information, and aren't settled, since the energy of one of its two charges isn't. At a charge of 0 the defect can capture an electron from the conduction-band bottom, which frees 2.28 eV. The atoms then move, by 2.3 amu^½ Å in mass-weighted distance, and give 0.40 eV to phonons, so the emission peaks at 1.88 eV. Of that relaxation, 0.20 eV is the correction for the cell's size, mostly for the ions' polarisation beyond it. The motion and its forces are only those within the cell. By the forces that set off that motion, the phonons' mean energy is 47 meV. That makes the band 0.32 eV wide at half its height in the cold, and 0.38 eV at 300 K. The classical barrier to capture and the Huang–Rhys factor are too sensitive to the small forces that were left on the initial structure to be given. Any error in HSE06's gap passes into these energies. Stiff modes rule the phonons' mean energy, so a Huang–Rhys factor made from it would be a lower bound. This isn't the light of a transition within Au's own d or f shells, which wasn't calculated. The electron is taken from its band's edge, though by this method it first traps itself in this crystal, by 0.78 eV, which would lower the zero-phonon line by as much. In our tests in GaN, this method's emission peaks were 0.15 to 0.9 eV too low.", "This method gives each carrier all of its band edge's move from r²SCAN to HSE06, or none of it, though a carrier may really take a part. Carriers that several atoms near the defect share are given none, which may leave the calculated state too low at a charge of +2, +1 and 0. Carriers in a wide orbital are given all of it, which raises the calculated state by 1.1 eV at a charge of +3, and may be too much. So the energy at a charge of +3, +2, +1 or 0 turns on that, and isn't settled. That leaves the list of stable charges and the levels (+1/0) and (0/−1) unsettled.", "These numbers aren't settled, and are only for information. The charges that came out stable are +1, 0, −1 and −3. With the Fermi level at the valence-band top, the formation energy came out at 4.71 eV at a charge of +3, 3.60 eV at +2, 2.47 eV at +1 and 2.77 eV at 0. Counted from the valence-band top, the runs put the level (+1/0) at 0.30 eV and the level (0/−1) at 0.78 eV.", "O₂ is taken as no richer than at 1000 K and 1 bar, and all else is at 0 K. With the Fermi level less than 0.27 eV below the conduction-band bottom its energy is below zero, so it would form until it had pushed the Fermi level back.", "By this method, the last electron at a charge of −3 is bound hardly more deeply, if at all, than one that traps itself in the perfect crystal, which gains 0.78 eV with its self-interaction avoided. So it may belong or pass to the host, and that charge may not be stable. Each charge's spin was chosen at a k-point that splits degenerate levels, and in PBEsol unless another came close there or a triplet was run as above, so a higher one may be the true one. Only the nearest neighbours are listed, so longer bonds may be left out. HSE06 often makes so wide a gap too narrow, by a few tenths of an eV or, in the widest, by over 2 eV, so levels may lie further from one edge or both than is given, and one just inside the true gap may be missed. The edges' error also passes into the formation energies of charged states, and of those with a shallow or localised carrier."]}, "run_times": {"this_property": ["Our DFT code, r²SCAN single point (24 atoms, 24 k-points): 23 s on 4 vCPUs (AMD EPYC).", "Our DFT code, HSE06 single point with band energies (24 atoms, 24 k-points, bands at 5 k-points): 4.9 min on 16 vCPUs (AMD EPYC).", "Our DFT code, r²SCAN single point with band energies (24 atoms, 75 k-points, bands at 4 k-points): 11 s on 16 vCPUs (AMD EPYC).", "Our DFT code, r²SCAN DFPT Γ-point phonons, permittivity and Born charges with their ground state (24 atoms, 40 k-points, further k-points of its own for the field's response): 8.4 min on 16 vCPUs (Intel Xeon).", "pydefect, finite-size charge corrections, 41 runs: 2 to 8 s each on 4 vCPUs (AMD EPYC), summing to 2.1 min.", "Our DFT code, r²SCAN relaxation of a supercell's atoms, to compare its spins, 2 runs (72 atoms, 1 k-point): 3.4 min (2 steps) and 12 min (spin-polarised, 4 steps) on 4 vCPUs (Intel Xeon).", "Our DFT code, r²SCAN single point, 9 runs (72 atoms, 1 k-point): from 29 s to 2.4 min (spin-polarised) on 4 vCPUs (Intel Xeon), summing to 12 min.", "Our DFT code, r²SCAN single point with band energies (24 atoms, 75 k-points, bands at 13 k-points): 87 s on 4 vCPUs (Intel Xeon).", "Its runs, timed or not, include those on the perfect crystal, and any on an element, but not those behind its hull of competing phases."]}}